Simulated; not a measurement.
{"formula": "Sr2InSn4", "space_group": "P2_1/m", "property": "electric field gradients and quadrupole couplings", "method": {"name": "r²SCAN", "program": "dft", "known_error": "In our tests on 74 crystals, 83 quadrupole couplings of various elements lay typically 10% from the measured ones, and within 25% four times in five, though small ones can be far off."}, "notes": ["The gradients are for atoms at rest. Vzz is the tensor's principal value of largest size. A coupling is the size of eQVzz/h, for the isotope's tabulated quadrupole moment Q (Stone, IAEA, INDC(NDS)-0833, 2021). A site's number counts its element's sites in the structure's order.", "Spin–orbit coupling is left out, which can move the gradients at and beside In and Sn. In our tests it moved some heavy elements' by next to nothing, and Bi's in Bi₂Se₃ by over half.", "The remaining notes are on the crystal's structure and ground state.", "r²SCAN puts grey tin, the reference for Sn, about 0.1 eV per atom too far below white tin, the metal (against the real difference in Mehl et al., arXiv:2010.07168). So a metal's formation energy can be about 0.1 eV too high for each Sn atom, as our fit to measured intermetallics also finds, with a wide scatter. That changes its energy above the hull only where elemental Sn is a competing phase."], "caution": "Some of these results are doubtful; see the notes after them.", "structure": {"cell": {"a": 6.249, "b": 6.772, "c": 10.512, "beta": 103.22}, "sites": [["Sr", "2e", 0.1132, 0.25, 0.4124], ["Sr", "2e", 0.704, 0.25, 0.992], ["In", "2e", 0.1245, 0.25, 0.8217], ["Sn", "2e", 0.2415, 0.25, 0.1155], ["Sn", "2e", 0.7182, 0.25, 0.6068], ["Sn", "4f", 0.4086, 0.5188, 0.7022]], "relaxed_in": "r²SCAN", "starting_structure": "a calculated one from the Alexandria database"}, "values": {"sites": {"Sr1": {"Vzz_1e21_V_per_m2": -1.0, "asymmetry": 0.39, "isotope": "87Sr", "quadrupole_coupling_size_MHz": 7.37, "highest_NQR_line_MHz": 1.21}, "Sr2": {"Vzz_1e21_V_per_m2": -2.76, "asymmetry": 0.2, "isotope": "87Sr", "quadrupole_coupling_size_MHz": 20.4, "highest_NQR_line_MHz": 3.39}, "In": {"Vzz_1e21_V_per_m2": -7.97, "asymmetry": 0.97, "isotope": "115In", "quadrupole_coupling_size_MHz": 149, "highest_NQR_line_MHz": 22.8}, "Sn1": {"Vzz_1e21_V_per_m2": -19.0, "asymmetry": 0.38}, "Sn2": {"Vzz_1e21_V_per_m2": 8.06, "asymmetry": 0.22}, "Sn3": {"Vzz_1e21_V_per_m2": 8.99, "asymmetry": 0.62}}}, "ground_state": {"method": "r²SCAN", "program": "dft", "energy_above_hull_meV_per_atom": 83, "magnetic_order": "none"}, "notes_on_the_results": {"notes": ["By Löwdin's projections, In's p orbital along the axis of Vzz holds 0.72 electrons, and the two across it 0.63 each on average. These counts move charge from anions to cations, so they compare only between sites with like neighbours, and to about 0.03 electron. In our tests an imbalance of under 0.2 electron followed the gradient poorly.", "At Sr1, Sr2, Sn1, Sn2 and Sn3, a coarser mesh of k-points may change the gradient by up to a quarter, or by 0.04 × 10²¹ V/m² where it is small.", "Where the asymmetry is near 1, Vzz's sign and axis say little."]}, "run_times": {"this_property": ["r²SCAN single point with electric field gradients, 2 runs (14 atoms): 17 s (216 k-points) and 25 s (420 k-points) on 16 vCPUs (AMD EPYC).", "r²SCAN single point (14 atoms, 216 k-points): 25 s on 16 vCPUs (AMD EPYC).", "Together these used 18 vCPU-minutes."]}}